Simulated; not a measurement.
{"formula": "TlGaSe2", "space_group": "C2/c", "property": "the gap and the moments in HISS, a hybrid with two range separations", "method": {"name": "a middle-range hybrid, starting from the crystal as relaxed in r²SCAN+rVV10", "program": "dft", "run_in": "HISS", "in_general": "HISS has exact exchange only at middle range (Lucero et al., 2012). Spin–orbit coupling and zero-point motion are left out. Allowing for those, in our tests it usually beat HSE06 in main-group semiconductors above 1.5 eV (tetrahedral ones mostly within 0.3), copper and silver halides, and wide-gap ionic crystals, though there it stays too narrow. Narrower gaps were too wide, and transition-metal oxides' by up to 3 eV. The DFT code gives the levels and the moments, and our own scripts find the band edges among them.", "caveats": ["Spin–orbit coupling, which is left out, may narrow this gap. In our tests on 202 insulators with thallium, pooled over methods from PBE and r²SCAN to hybrids and G₀W₀, it took 0.15 eV off the gap in the median, and up to 1.0.", "The authors of HISS fitted its three parameters partly to the band gaps of a small set of solids, and this crystal may have been among them."]}, "notes": ["The DFT code calculated the crystal as relaxed in r²SCAN+rVV10, with no atom moved, in HISS, which has exact exchange only at middle range, on PBE: at most 36%, where two electrons are 0.8 Å apart, and none where they meet or are far apart."], "values": {"band_gap_by_HISS_in_eV": 1.98, "excess_of_the_least_direct_gap_over_the_band_gap_by_HISS_in_eV": 0.1}, "structure": {"cell": {"a": 10.753, "b": 10.746, "c": 15.628, "beta": 100.84}, "sites": [["Tl", "8f", 0.0471, 0.2002, 0.391], ["Tl", "8f", 0.2165, 0.4426, 0.119], ["Ga", "8f", 0.0999, 0.1839, 0.6622], ["Ga", "8f", 0.1475, 0.4311, 0.8405], ["Se", "4e", 0, 0.4337, 0.25], ["Se", "4e", 0, 0.9546, 0.25], ["Se", "8f", 0.0499, 0.306, 0.9361], ["Se", "8f", 0.2045, 0.0632, 0.5667], ["Se", "8f", 0.2391, 0.1936, 0.2469]], "relaxed_in": "r²SCAN+rVV10", "starting_structure": "a measured one from the Crystallography Open Database"}, "notes_on_the_results": {"notes": ["Band gap (HISS): 1.98 eV, indirect, from Γ to a point near k = (0, 0.24, 0). At their nearest, the two edges' k-points lie 0.14 Å⁻¹ apart. The least direct gap is 2.08 eV, at a point near k = (0, 0.13, 0). Spin–orbit coupling, which is left out, may narrow this gap. In our tests on 202 insulators with thallium, pooled over methods from PBE and r²SCAN to hybrids and G₀W₀, it took 0.15 eV off the gap in the median, and up to 1.0. r²SCAN+rVV10's own gap is 1.52 eV, and its least direct gap is 1.61 eV. Here k is in the reciprocal axes of the conventional cell."]}, "run_times": {"this_calculation": ["HISS single point with band energies (32 atoms, 12 k-points, bands at 5 k-points): 11 min on 32 vCPUs (Intel Xeon)."]}}